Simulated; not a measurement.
{"formula": "Rb2PtF4", "space_group": "P4/mmm", "property": "spin–orbit splittings at the band edges", "method": {"name": "r²SCAN with spin–orbit coupling", "program": "dft", "known_error": "In our tests on 11 semiconductors with no atom heavier than tellurium, r²SCAN's split-off energies were typically 5% under the measured ones (in Carrier and Wei, arXiv:cond-mat/0403409), while its gaps are usually too narrow, and its spin splittings have had only one test against measurement (Sakano et al., arXiv:1205.3005)."}, "notes": ["The bands, and so the gap, were made self-consistent with spin–orbit coupling, with no atom moved.", "The crystal has an inversion, which with time reversal keeps every level twofold, so no band's spins are split.", "The remaining notes are on the crystal's structure and ground state.", "In our tests on compounds of Rh, Ir, Pd, Pt or Au with oxygen or a halogen, the gap in r²SCAN was typically 30 to 50% narrower than HSE06's, which may itself be too wide.", "With spin–orbit coupling a gap in r²SCAN is usually too narrow, so it needn't be nearer the real one than the gap without."], "structure": {"cell": {"a": 6.255, "c": 3.741}, "sites": [["Rb", "2e", 0, 0.5, 0.5], ["Pt", "1a", 0, 0, 0], ["F", "4j", 0.2245, 0.2245, 0]], "relaxed_in": "r²SCAN", "starting_structure": "a calculated one from the Alexandria database"}, "values": {"r²SCAN_gap_without_the_coupling_eV": 2.67, "r²SCAN_gap_with_the_coupling_eV": 2.49, "valence_top_at": "Z", "conduction_bottom_at": "M", "valence_spin_splitting_meV": 0, "valence_spin_splitting_coefficient_α_eV_Å": 0, "conduction_spin_splitting_meV": 0, "conduction_spin_splitting_coefficient_α_eV_Å": 0}, "ground_state": {"method": "r²SCAN", "program": "dft", "energy_above_hull_meV_per_atom": 44, "magnetic_order": "none"}, "notes_on_the_results": {"notes": ["Without the coupling, the valence edge at R has three levels within 652 meV. With it, the second pair of levels there lies 412 meV lower than the first, and the third 1.15 eV lower. The closest fit to one threefold level has a split-off energy of 838 meV. That doesn't count as a value, since levels so far apart may be unrelated, and fit by chance.", "Without the coupling, the conduction edge isn't a threefold level that lies clear of the other bands, so it gets no split-off energy."]}, "run_times": {"this_property": ["r²SCAN+SOC single point with band energies (7 atoms, 72 k-points, with a search for the band edges over many further k-points): 6 s on 16 vCPUs (Intel Xeon)."]}}